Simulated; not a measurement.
{"formula": "CrO(PO4)", "space_group": "Cc", "property": "magnetic ground state among collinear orders", "method": {"name": "r²SCAN+U (U = 1 eV on Cr)", "program": "dft", "known_error": "On oxides and halides with a U in our tests, it told rightly whether a magnet has a net moment or is an antiferromagnet in 158 of 184, missed measured ordered moments by 0.3 μB on average, and gave an order to 10 of 11 that really have none. Its competing phases and elements may have used any of our builds. Put on one zero, their energies agreed within 0.13 meV per atom in nine of ten, but about one magnetic run in fifty ended in another state."}, "notes": ["The moments are spins alone, and a site's is that within a sphere whose radius is about 0.4 of its atom's shortest bond.", "A label such as O3 counts that element's sites, in the structure's order.", "In our tests on oxides, the gap in r²SCAN with a U missed measured ones by 0.5 eV on average, and was about as often too wide as too narrow."], "caution": "Some of these results are doubtful; see the notes after them.", "structure": {"cell": {"a": 7.198, "b": 6.843, "c": 7.162, "beta": 113.54}, "sites": [["Cr", "4a", 0, 0.2228, 0], ["P", "4a", 0.1995, 0.3777, 0.7025], ["O", "4a", 0.0485, 0.5098, 0.5384], ["O", "4a", 0.0826, 0.2379, 0.7847], ["O", "4a", 0.1827, 0.1407, 0.1811], ["O", "4a", 0.3041, 0.2394, 0.6044], ["O", "4a", 0.3577, 0.4958, 0.8725]], "relaxed_in": "r²SCAN+U (U = 1 eV on Cr)", "starting_structure": "a calculated one from the Open Quantum Materials Database"}, "values": {"magnetic_order": "antiferromagnetic", "kind_of_order_is_decided_in_this_method": true, "net_moment_μB_per_formula_unit": 0.0, "site_moments_μB": {"Cr": [0.83, -0.83], "O3": [0.19, -0.19]}, "list_of_orders": [{"order": "the ground state's order (spins opposed in all of the Cr–Cr pairs at 3.95 Å and none at 4.70 Å)", "energy_meV_per_magnetic_atom": -3.0}, {"order": "spins opposed in half of the Cr–Cr pairs at 3.95 Å and half at 4.70 Å", "energy_meV_per_magnetic_atom": -2.9}, {"order": "spins opposed in none of the Cr–Cr pairs at 3.95 Å and all at 4.70 Å", "energy_meV_per_magnetic_atom": -2.5}, {"order": "spins opposed in half of the Cr–Cr pairs at 3.95 Å and none at 4.70 Å", "energy_meV_per_magnetic_atom": -2.1}, {"order": "parallel spins", "energy_meV_per_magnetic_atom": 0}]}, "ground_state": {"method": "r²SCAN+U", "program": "dft", "energy_above_hull_meV_per_atom": 32}, "notes_on_the_results": {"notes": ["By their coarse meshes of k-points, the list's energies can be several meV off.", "Another structure of this formula, one from the Materials Project in space group P4/n, lies 5 meV per atom below the crystal.", "Spins are opposed in all of the Cr–Cr pairs at 3.95 Å and in none at 4.70 Å. The spins form alternating (100) layers, 3.3 Å apart.", "This is the lowest state found from ten collinear starts. The list's distances and energies, per Cr, are from rougher runs with fewer k-points, on the structure relaxed from parallel spins. With the full k-points, and relaxed only where that promised a gain, this state lies 3.0 meV per Cr below parallel spins. Relaxing this order promised next to no gain, so its structure is the one to which the parallel start relaxed. The list leaves out further states, from −1.3 up.", "The electrons with a U may settle in several states, and this is the lowest that a search found in this cell."]}}